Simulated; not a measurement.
{"formula": "Cr2AlB2", "space_group": "Cmmm", "property": "Raman spectrum", "method": {"name": "harmonic modes at Γ, from force constants by displacements in r²SCAN", "program": "The DFT code, with our own scripts for the modes and their symmetries", "known_error": "In our tests on 8 metals, half of 23 measured Raman lines were met within 2.1%, but three were 13 to 15% off."}, "notes": ["Only a few kinds of bond are examined in naming a mode's motion, so it may also stretch others.", "The lines' areas aren't calculated.", "The magnetic order has less symmetry than the atoms, and the modes are averaged over its domains, so any splitting that it causes is left out.", "Scattering by magnons is left out.", "The k-points can move a metal's low modes far: in our tests a denser mesh raised one by half in one metal, and made a large imaginary one real in another.", "The remaining notes are on the crystal's structure and ground state.", "r²SCAN can give a metal moments that are too large, or that the real one lacks, and can choose the wrong order."], "caution": "Some of these results are doubtful; see the notes after them.", "values": {"lines_allowed_by_symmetry": 6, "strongest_line_cm-1": null, "strongest_line_percent_of_area": null, "strongest_line_efficiency_1e-9_per_cm_per_sr": null, "total_efficiency_1e-9_per_cm_per_sr": null, "lines": [{"frequency_cm-1": 274, "symmetry": "B1g", "kinetic_energy_and_motion": "Cr 98%"}, {"frequency_cm-1": 293, "symmetry": "B3g", "kinetic_energy_and_motion": "Cr 99%"}, {"frequency_cm-1": 341, "symmetry": "Ag", "kinetic_energy_and_motion": "Cr 100%"}, {"frequency_cm-1": 577, "symmetry": "B3g", "kinetic_energy_and_motion": "B 99%"}, {"frequency_cm-1": 695, "symmetry": "Ag", "kinetic_energy_and_motion": "B 100%; stretches B–B"}, {"frequency_cm-1": 879, "symmetry": "B1g", "kinetic_energy_and_motion": "B 98%; stretches B–B"}], "optical_modes_by_where_symmetry_allows_them": {"Raman": "2Ag + 2B1g + 2B3g", "infrared": "2B1u + 2B2u + 2B3u"}}, "structure": {"cell": {"a": 2.917, "b": 10.998, "c": 2.928}, "sites": [["Cr", "4i", 0, 0.1478, 0], ["Al", "2c", 0.5, 0, 0.5], ["B", "4j", 0, 0.2945, 0.5]], "relaxed_in": "r²SCAN", "starting_structure": "a calculated one from the Materials Project"}, "ground_state": {"method": "r²SCAN", "program": "dft", "energy_above_hull_meV_per_atom": 0, "magnetic_order": "antiferromagnetic"}, "notes_on_the_results": {"notes": ["In r²SCAN the crystal has no gap, so any laser would be in resonance.", "Its harmonic spectrum, by frozen waves, isn't settled, since shifts of the atoms by about 0.003 Å changed the energy or the moments by more than harmonic forces allow. So its stability isn't known, and the same may have spoilt the numbers here."]}, "run_times": {"this_property": ["r²SCAN finite-difference Γ-point phonons with their ground state (10 atoms, 1,008 k-points, spin-polarised): 21 min on 16 vCPUs (AMD EPYC)."]}}